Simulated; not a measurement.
{"formula": "Cr2Rh9Zn", "space_group": "P4/mmm", "property": "orbital make-up of the electronic states", "method": {"name": "r²SCAN, with Löwdin's projections of the states", "program": "our DFT code", "known_error": "In our tests on 61 crystals, our DFT code and VASP agreed within 0.05 eV on a centre and 1 point on a share nine times in ten, but another choice of orbitals often changes a share by 10 to 60% of itself, and typically moves a centre by 0.1 eV, or by 0.3 for an early metal's d and 0.7 for a metal's p."}, "notes": ["Our DFT code projects the states on free atoms' orbitals, made orthogonal by Löwdin's method, and our own script averages over energy, so counts and shares are approximate.", "A shell's centre is the mean energy of the middle 80% of its filled states, over all its element's atoms, and its marks are the means around their 10% and 90% points. Its count includes its share of the bonds, so a formally empty shell has one too.", "In our tests against measurement (in arXiv:1505.05245 and arXiv:2007.11150), r²SCAN put the d states of Zn and Cd 1.6 to 3.2 eV too high.", "Energies are from the Fermi level, and states are counted down to −12 eV, or −17 for Cr 3d and Zn 3d. A shell may have gaps between its marks, so its centre is a mean and needn't be a level. Weight in a distant band can pull a mark far out, and the centre too.", "Densities of states are of both spins, and are converged to about 5%, except beside narrow peaks and in dips. Those at the Fermi level are averaged over about 0.1 eV, so beside a steep edge they take in its tail.", "The rest of the states lies in shells that aren't named, such as most elements' outer s, or in no orbital, as between the atoms. Most metals' empty p shells aren't projected on, so their neighbours' counts and shares take in part of that weight.", "The remaining notes are on the crystal's structure and ground state.", "r²SCAN puts the magnetic metals Cr, Fe and Co too low in energy beside many of their compounds, so one that has been made can seem unstable, most of all where that element is among its competing phases.", "r²SCAN can give a metal moments that are too large, or that the real one lacks, and can choose the wrong order."], "structure": {"cell": {"a": 3.783, "c": 11.383}, "sites": [["Cr", "2g", 0, 0, 0.3305], ["Rh", "1c", 0.5, 0.5, 0], ["Rh", "2e", 0, 0.5, 0.5], ["Rh", "2h", 0.5, 0.5, 0.3352], ["Rh", "4i", 0, 0.5, 0.1698], ["Zn", "1a", 0, 0, 0]], "relaxed_in": "r²SCAN", "starting_structure": "a calculated one from the Alexandria database"}, "values": {"filled_shells": {"Cr 3d": {"electrons_per_atom": 4.9, "centre_eV": -2.38, "lower_mark_eV": -4.9, "upper_mark_eV": -0.6}, "Rh 4d": {"electrons_per_atom": 8.2, "centre_eV": -2.92, "lower_mark_eV": -5.2, "upper_mark_eV": -0.7}, "Zn 3d": {"electrons_per_atom": 10.0, "centre_eV": -7.1, "lower_mark_eV": -7.2, "upper_mark_eV": -6.2}}, "states_at_the_fermi_level_per_eV_per_atom": 1.09, "mean_states_per_eV_per_atom_in_ranges_from_the_fermi_level": {"−1.5 to 0 eV": 1.26, "−0.3 to 0 eV": 0.96, "0 to 0.3 eV": 0.96, "0 to 1.5 eV": 0.87}, "shares_at_the_fermi_level_percent": {"Rh 4d": 73, "Cr 3d": 18, "the rest": 9}, "states_at_the_fermi_level_per_eV_per_atom_of_its_element": {"Cr 3d": 1.15, "Rh 4d": 1.06, "Zn 3d": 0.037}}, "ground_state": {"method": "r²SCAN", "program": "our DFT code", "energy_above_hull_meV_per_atom": 23, "magnetic_order": "antiferromagnetic"}, "notes_on_the_results": {"notes": ["Within 1.5 eV of the Fermi level the density of states, per eV and atom and averaged over about 0.1 eV, is highest (1.55) at −1.20 eV. Within 1.5 eV of the Fermi level it is lowest (0.32) at the upper end of that range."]}, "run_times": {"this_property": ["Our DFT code, r²SCAN single point with density of states (24 atoms, 147 k-points, 864-point k-mesh for the density of states, spin-polarised): 97 s on 16 vCPUs (Intel Xeon)."]}}